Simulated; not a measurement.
{"formula": "BaAgVTe3", "space_group": "P2_1/m", "property": "electric field gradients and quadrupole couplings", "method": {"name": "r²SCAN+rVV10", "program": "dft", "known_error": "In our tests on 74 crystals, none a known magnet or with a U, 83 quadrupole couplings lay typically 10% from the measured ones, but small ones can be far off, and in four salts with nearly degenerate d orbitals Fe's Mössbauer splittings were mostly 1.6 to 3 times too large."}, "notes": ["The gradients are for atoms at rest. Vzz is the tensor's principal value of largest size. A coupling is the size of eQVzz/h, for the isotope's tabulated quadrupole moment Q (Stone, IAEA, INDC(NDS)-0833, 2021). A site's number counts its element's sites in the structure's order.", "Spin–orbit coupling is left out, which can move the gradients at and beside Te. In our tests it moved some heavy elements' by next to nothing, and Bi's in Bi₂Se₃ by over half.", "The gradients are those of the magnetic state, whose order, uneven filling of the orbitals or slight distortion can give a site a gradient or an asymmetry that the structure's symmetry forbids. Where it makes a site's atoms differ, the largest is given. An NQR line leaves out the hyperfine field of that order, which would split it.", "The remaining notes are on the crystal's structure and ground state.", "r²SCAN+rVV10 can give a metal moments that are too large, or that the real one lacks, and can choose the wrong order."], "caution": "Some of these results are doubtful; see the notes after them.", "values": {"sites": {"Ag": {"Vzz_1e21_V_per_m2": 1.0, "asymmetry": 0.46}, "Ba": {"Vzz_1e21_V_per_m2": 2.72, "asymmetry": 0.63, "isotope": "137Ba", "quadrupole_coupling_size_MHz": 15.5, "highest_NQR_line_MHz": 8.25}, "V": {"Vzz_1e21_V_per_m2": -4.87, "asymmetry": 0.31, "Vzz_axis": "along b", "isotope": "51V", "quadrupole_coupling_size_MHz": 6.13, "highest_NQR_line_MHz": 1.3}, "Te1": {"Vzz_1e21_V_per_m2": 11.3, "asymmetry": 0.84}, "Te2": {"Vzz_1e21_V_per_m2": -4.53, "asymmetry": 0.12}, "Te3": {"Vzz_1e21_V_per_m2": 17.9, "asymmetry": 0.12}}}, "structure": {"cell": {"a": 8.356, "b": 4.368, "c": 9.967, "beta": 107.31}, "sites": [["Ag", "2e", 0.0782, 0.25, 0.0889], ["Ba", "2e", 0.2344, 0.25, 0.7666], ["V", "2e", 0.6907, 0.25, 0.6533], ["Te", "2e", 0.0997, 0.25, 0.3726], ["Te", "2e", 0.5346, 0.25, 0.3676], ["Te", "2e", 0.7199, 0.25, 0.9443]], "relaxed_in": "r²SCAN+rVV10", "starting_structure": "a calculated one from the Open Quantum Materials Database"}, "ground_state": {"method": "r²SCAN+rVV10", "program": "dft", "energy_above_hull_meV_per_atom": 51, "magnetic_order": "ferromagnetic", "kind_of_order_is_decided_in_this_method": false}, "notes_on_the_results": {"notes": ["By Löwdin's projections, V's d orbitals hold 3.74 electrons, and dxy + dx²−y² − (dxz + dyz)/2 − dz² is −0.33, with z along the axis of Vzz. These counts move charge from anions to cations, so they compare only between sites with like neighbours, and to about 0.03 electron. A positive imbalance makes Vzz more positive, but uneven p orbitals, which aren't counted, often outweigh it.", "At Ag, Ba, Te1, Te2 and Te3, a coarser mesh of k-points may change the gradient by up to a quarter, or by 0.04 × 10²¹ V/m² where it is small.", "Where the asymmetry is near 1, Vzz's sign and axis say little.", "The remaining notes are on the crystal's structure and ground state.", "The magnetic order is undecided, since the lowest states are too close to rank with confidence.", "Spin–orbit coupling takes the ground state's density of states at the Fermi level from 0.34 to 0.40 per eV per atom."]}, "run_times": {"this_property": ["r²SCAN+rVV10 single point with electric field gradients, 2 runs (12 atoms, spin-polarised): 91 s (252 k-points) and 2.1 min (540 k-points) on 16 vCPUs (AMD EPYC).", "r²SCAN+rVV10 single point (12 atoms, 280 k-points, spin-polarised): 1.7 min on 16 vCPUs (AMD EPYC).", "Together these used 86 vCPU-minutes."]}}